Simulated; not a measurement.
{"material": "amorphous C₃₄Si₃₀N₁₉H₁₇ at 2.119 g/cm³", "nominal_atomic_percent": {"C": 34.0, "H": 17.0, "N": 19.0, "Si": 30.0}, "how_its_cells_were_made": "Learned potentials (NEPs) cooled 6 melts of about 113 atoms (starting temperature 3800 to 4000 K) at 8.2 to 8.8 K/ps, at the stated density. Of several coolings of each, the amorphous one of lowest energy was annealed by the learned potential PET-MAD. The amorphous ones were 6 from NEP89. VASP, in r²SCAN+rVV10 without spin, then relaxed each glass's atoms at 0 K. Springs hindered gas molecules from forming while it was hot. The density is an input. So fast a quench leaves far more dangling bonds than a real film has, and the composition may really crystallise or unmix.", "cell": "Number 5 of 6. One cell's values scatter about the glass's.", "atoms_in_the_cell": {"C": 38, "H": 19, "N": 21, "Si": 34}, "structure": {"method": "A learned potential's quench, last relaxed in r²SCAN+rVV10 by our DFT code.", "cubic_cell_side_angstrom": 11.056, "positions_angstrom": {"C": [[8.54, 10.19, 2.02], [5.76, 10.89, 1.16], [7.28, 5.04, 0.52], [8.12, 1.04, 9.63], [10.88, 8.86, 5.23], [9.69, 6.95, 0.39], [4.43, 4.31, 10.83], [6.85, 4.61, 1.73], [3.43, 3.91, 5.83], [0.74, 4.02, 7.44], [2.83, 0.76, 1.15], [4.78, 8.24, 7.33], [8.36, 9.84, 0.52], [7.19, 1.3, 3.25], [1.45, 4.24, 2.17], [1.77, 6.39, 4.98], [5.09, 5.46, 7.06], [0.03, 0.66, 3.52], [2.74, 7.16, 5.32], [7.05, 0.99, 7.24], [2.9, 4.38, 2.34], [2.76, 10.37, 1.56], [10.37, 0.99, 0.48], [0.44, 4.0, 6.12], [6.27, 10.73, 6.83], [4.28, 4.67, 6.45], [0.7, 8.9, 1.12], [8.3, 2.0, 2.88], [6.75, 3.95, 9.02], [1.69, 9.62, 1.56], [7.21, 1.46, 8.7], [8.12, 6.76, 7.91], [2.22, 3.63, 3.36], [0.35, 1.83, 0.17], [6.36, 2.65, 9.13], [6.6, 3.85, 4.4], [3.0, 2.39, 9.44], [10.13, 8.9, 6.59]], "H": [[7.03, 9.97, 6.56], [10.58, 9.62, 7.27], [9.0, 9.36, 2.58], [6.61, 1.84, 6.72], [10.36, 9.45, 4.47], [6.05, 4.78, 4.33], [5.36, 9.11, 3.64], [8.07, 1.7, 10.51], [6.92, 3.67, 5.43], [2.36, 1.43, 1.88], [9.11, 9.25, 6.42], [0.82, 9.29, 5.32], [5.63, 7.96, 6.7], [7.6, 6.8, 6.95], [2.44, 2.56, 3.44], [1.8, 3.85, 7.68], [8.07, 0.91, 6.84], [3.72, 9.85, 1.64], [6.01, 5.71, 6.53]], "N": [[5.75, 6.73, 9.61], [0.14, 6.55, 8.36], [3.92, 10.83, 8.53], [9.46, 4.67, 9.55], [10.01, 6.31, 5.76], [4.95, 1.41, 4.91], [10.1, 4.33, 1.21], [1.14, 4.54, 10.29], [10.12, 9.38, 9.73], [9.56, 4.35, 3.9], [10.84, 6.65, 3.05], [1.77, 0.45, 7.29], [4.91, 2.53, 2.25], [0.83, 0.45, 4.36], [3.45, 10.14, 5.48], [2.12, 8.66, 7.68], [1.56, 10.54, 9.86], [6.39, 9.38, 9.42], [8.68, 4.06, 6.77], [2.94, 6.15, 8.96], [5.9, 9.91, 3.95]], "Si": [[5.3, 9.86, 8.15], [2.83, 4.5, 9.84], [4.65, 4.15, 1.66], [0.69, 9.08, 10.28], [6.68, 10.17, 10.93], [2.26, 10.24, 8.35], [0.54, 3.65, 0.64], [4.54, 6.67, 8.36], [9.1, 5.24, 0.12], [5.16, 10.78, 5.25], [3.71, 2.11, 5.84], [5.98, 5.14, 10.24], [1.6, 7.38, 8.79], [8.95, 8.33, 10.63], [2.23, 0.39, 5.64], [5.78, 2.34, 3.73], [6.8, 10.68, 2.65], [0.01, 4.89, 8.95], [8.01, 3.84, 3.18], [9.77, 4.59, 5.66], [0.02, 7.09, 4.71], [1.92, 1.09, 10.53], [7.17, 7.72, 9.28], [10.67, 7.55, 1.65], [9.89, 7.16, 7.3], [1.88, 4.43, 5.02], [9.41, 10.87, 10.37], [4.75, 2.53, 10.2], [10.71, 4.92, 2.73], [9.53, 0.8, 2.16], [3.28, 1.34, 7.96], [3.27, 8.58, 6.33], [4.66, 1.26, 1.06], [8.27, 4.74, 8.21]]}}, "density": {"method": "It's an input.", "g_per_cm3": 2.12}, "pressure": {"method": "The static pressure at that density, in r²SCAN+rVV10 by our DFT code.", "known_error": "It was within 1.5 GPa of VASP's in 19 films. It depends on the quench, and isn't a prediction of a deposited film's stress.", "gpa": -1.7}, "thermal_conductivity": {"method": "Calculated by the harmonic theory of Allen and Feldman, in r²SCAN+rVV10 without spin, by our plane-wave PAW DFT code. That relaxed the cell's atoms again at its volume, to 0.003 eV/Å, and found its force constants by perturbation theory, at 500 eV and the k-point (¼, ¼, ¼). They were interpolated to 4×4×4 wavevectors. The long-ranged forces of the Born charges are left out in this cell, where the filled and empty levels at that k-point, which may be a defect's, lie within 0.5 eV, and the levels there are smeared by 0.05 eV. A mode's diffusivity sums its couplings to the others by the heat flux, and we gave that sum's delta function a Gaussian's standard deviation of 1.8 meV, which is four spacings of the lower half of the modes. The modes have Bose–Einstein statistics, and the structure is frozen at every temperature. Anharmonicity, the long free paths of sound waves, any electrons' heat and a film's interfaces are left out.", "known_error": "It failed its check, and can read far too low. For 17 films of silicon nitride, silicon and carbon at room temperature, it gave a median 0.7 of the measured value, and 0.4 to 1.0 for eight in ten. It told them apart no better than one constant does. Hydrogenated silicon came out at a third of the measured value, and a bulk diamond-like carbon at under a tenth. Three carbon films read 0.8 to 1.5 at room temperature, and 0.4 to 0.9 at 100 K.", "cautions": ["Some of these results are doubtful; see the notes after them."], "at_300_k_w_per_m_k": 0.857, "along_x_y_and_z_at_300_k_w_per_m_k": [0.881, 0.812, 0.879], "by_temperature_w_per_m_k": {"100 K": 0.365, "150 K": 0.557, "200 K": 0.694, "250 K": 0.79, "300 K": 0.857, "400 K": 0.942, "500 K": 0.99, "600 K": 1.02}, "notes_on_the_results": {"cautions": ["In this cell, halving or doubling the Gaussian changes the value at 100 K by 12%."]}}, "run_times": ["r²SCAN+rVV10 relaxation, perturbation theory and Allen–Feldman sums in our DFT code (112 atoms): 537 s on 16 vCPUs (AMD EPYC)."]}